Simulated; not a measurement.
{"formula": "YCuHfS4", "space_group": "Imma", "property": "quasiparticle band gap", "method": {"name": "G₀W₀ from HSE06 with the DFT code's correction for the incomplete basis, without phonons or spin–orbit coupling, but for the values that name the coupling", "program": "The DFT code, with the basis correction from", "known_error": "In our tests on 40 compounds of Cu, G₀W₀ from HSE06 with the basis correction and the self-energy's diagonal alone missed 27 measured band gaps by 0.2 eV on average (by 5% in the median) and by 0.9 at worst, and was too wide in 20 and too narrow in 7. It lay from 0.15 eV above to 0.96 eV above the 13 measured optical gaps, which excitons can lower, and differed from them by 14% in the median. Spin–orbit coupling was included in 1 of those tests."}, "notes": ["For the gap with spin–orbit coupling, each band edge is moved as the coupling moves it in r²SCAN."], "values": {"band_gap_eV": 1.42, "gap_type": "direct", "valence_top_at": "Γ", "conduction_bottom_at": "Γ", "least_direct_gap_eV": 1.42, "numerical_error_eV": 0.25, "quasiparticle_weight_at_valence_top": 0.75, "quasiparticle_weight_at_conduction_bottom": 0.8, "gap_between_the_same_states_in_HSE06_eV": 0.99, "gap_between_the_same_states_with_bare_exchange_eV": 8.1, "band_gap_with_spin_orbit_eV": 1.42, "least_direct_gap_with_spin_orbit_eV": 1.42}, "structure": {"cell": {"a": 7.431, "b": 7.594, "c": 10.681}, "sites": [["Y", "4a", 0, 0, 0], ["Cu", "4e", 0, 0.25, 0.6212], ["Hf", "4c", 0.25, 0.25, 0.25], ["S", "8h", 0, 0.0138, 0.2552], ["S", "8i", 0.244, 0.25, 0.4873]], "relaxed_in": "r²SCAN", "starting_structure": "a calculated one from the Alexandria database"}, "ground_state": {"method": "r²SCAN", "program": "dft", "energy_above_hull_meV_per_atom": 10, "band_gap_eV": 0.27, "band_gap_with_spin_orbit_eV": 0.27, "magnetic_order": "none"}, "notes_on_the_results": {"notes": ["On 48 k-points, with the screening and the empty bands cut off at 100 eV, G₀W₀'s gap is an unconverged 1.00 eV between the final edge states. Extrapolating the mesh, from 16 and 48 points, changes that by +0.01 eV. The DFT code's own correction for the incomplete basis, taken from two further runs on that finer mesh, one without it and one with it and with the program's own choice of bands and screening cutoff, changes it by +0.41 eV. The numerical error is about ±0.25 eV, mostly from the basis. The basis's share of that error isn't measured for this crystal, but is taken as 40% of the correction, and at least 0.25 eV.", "The compact d levels of Cu converge very slowly with the basis in GW, so where they form a band edge, the gap rests on the DFT code's correction for that basis, and may be off by a few tenths of an eV.", "Spin–orbit coupling changes r²SCAN's gap by under 0.02 eV.", "With the coupling, r²SCAN's least direct gap is 0.27 eV. Its bands are taken not to be inverted, since the states on the gap's two sides don't exchange their weights on the elements.", "As is usual, this G₀W₀ takes only the self-energy's diagonal, and linearises the quasiparticle equation. The weights Z are from the runs without the basis correction.", "The DFT code gives the quasiparticle levels and their correction for the basis, and our own scripts extrapolate them in k-points and interpolate them onto a denser mesh of k-points."]}, "run_times": {"this_property": ["G₀W₀@HSE06 quasiparticle energies with their ground state (14 atoms, 16 k-points, 764 bands, 100 eV screening cutoff): 70 s on 16 vCPUs (Intel Xeon).", "G₀W₀@HSE06 quasiparticle energies with their ground state (14 atoms, 48 k-points, 764 bands, 100 eV screening cutoff): 60 s on 60 vCPUs (Intel Xeon).", "r²SCAN single point with band energies, 2 runs (14 atoms): 18 s (72 k-points, bands at 12 k-points) and 20 s (48 k-points, bands at 8 k-points) on 4 vCPUs (Intel Xeon).", "G₀W₀@HSE06 quasiparticle energies without the basis correction, with their ground state (14 atoms, 48 k-points, 764 bands, 100 eV screening cutoff): 12 min on 4 vCPUs (Intel Xeon).", "G₀W₀@HSE06 quasiparticle energies with the basis correction, with their ground state (14 atoms, 48 k-points, 468 bands, 100 eV screening cutoff): 7.7 min on 4 vCPUs (Intel Xeon).", "r²SCAN+SOC single point with band energies, 2 runs (14 atoms, 48 k-points): 19 s (with a search for the band edges over many further k-points) and 29 s (bands at 8 k-points) on 16 vCPUs (Intel Xeon).", "Together these used 2.9 vCPU-hours."]}}